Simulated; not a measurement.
{"property": "adsorption energy", "adsorbate": "NH2", "adsorbate_name": "amino radical", "adsorbate_formula": "H2N", "surface": "Ir(111), with a quarter layer of O in fcc hollows (2×2)", "series": ["Adsorption of NHx on Ir(111), with a quarter layer of O in fcc hollows (2×2), changing the number of H", "Adsorption of the radicals CH3, NH2, OH and F on Ir(111), with a quarter layer of O in fcc hollows (2×2), changing the element", "Adsorption of NH2 on metals with adsorbed O, changing the metal, with its usual cover of O"], "definition": "The energy of the slab with one adsorbate, less those of the relaxed clean slab and the free adsorbate, so that a negative one means binding. It has no zero-point, thermal or spin–orbit term.", "method": "Plane-wave PAW DFT, with a dipole correction and Gaussian smearing of 0.2 eV, extrapolated to none. r²SCAN+rVV10 relaxed the slabs at a cutoff of 570 eV with a shifted 2×2 mesh, and their energies are single points with a shifted 3×3 mesh. rev-vdW-DF2, vdW-DF2 and RPBE each relaxed the lowest structure and its references again, with no search of its own (so a looser form may be lower in it) and with the slab scaled to its own lattice, at 510 eV (570 for vdW-DF2). The free adsorbate is in a box, at Γ with 0.01 eV of smearing. The DFT code's cutoffs are the middle of a smooth edge, and its single points have its search for lower electronic states. The slab's runs have no spin, and that with the adsorbate was tested for a magnetic state.", "slab": "The slab was cut from the bulk crystal, with 4 atomic layers. The lowest 2 are held at the bulk's places. Its cell has 64 Ir and 4 O, and one adsorbate on one side, which is 0.98 per nm².", "search": "The learned potential PET-MAD with D3 and another learned potential proposed poses from 208 starts and 24 further moves. DFT took a few steps in 10 trials, and went on to relax 3. The search was for the whole molecule, and didn't look for its reactions, whose products may lie much lower. Starts were put in contact, so a barrier may lie between the gas and a structure here.", "known_errors": "This sort of face wasn't checked against measurements. On others r²SCAN+rVV10 mostly bound small adsorbates too strongly, with mean errors of 23% for atoms, radicals and CO on bare metals, 31% for other molecules there and 41% on bare conducting compounds. Against the RPA on its own structures, on Cu, Ru, Mo and TiN, r²SCAN+rVV10 bound molecules more strongly by 0.42 eV on average (44%, in 38 cases), and atoms and radicals by 0.45 eV (12%, in 17). rev-vdW-DF2 did so by 21% and 13%. In 70 random cases, two searches that were at least as thorough as this one differed by over 0.05 eV in five (by up to 1.2 eV, or about 50%), and in a sixth only one of them found a minimum with the molecule whole. So a lower structure is missed in a few per cent or more. In 25 cases, 1.3 to 2 times the area moved the energy by 0.02 eV on average (1%), and 0.19 at most. On ten metallic faces two more held layers moved CO's and O's energies by 0.06 eV on average (2%), and by 0.13 at most. ", "adsorption_energy_eV": {"r²SCAN+rVV10": -2.77, "rev-vdW-DF2": -2.82, "vdW-DF2": -2.19, "RPBE": -2.11}, "agreement": "The 4 functionals agree on the sign. They span 0.71 eV, or 26% of r²SCAN+rVV10's value.", "in_r²SCAN+rVV10": {"geometry": {"about": "A bond here is a distance within 0.4 Å of the sum of two covalent radii, or 0.3 Å with H.", "binding": "Its N is bonded to 2 Ir of the surface.", "bonds_to_the_surface": {"adsorbate N (which had bonds to 2 H) to surface Ir": {"ang": [2.05], "bond_index_ICOBI": [0.5]}, "adsorbate N (which had bonds to 2 H) to surface Ir (which had 1 O among its neighbours)": {"ang": [2.11], "bond_index_ICOBI": [0.48]}}, "height_of_its_lowest_N_over_the_outermost_O_ang": 0.43, "its_most_changed_bonds_free_and_adsorbed_ang": {"N–H": [[1.026, 1.015], [1.026, 1.018]]}, "angles_free_and_adsorbed_deg": {"at its bonded N": [[102.8], [110.5]]}, "largest_move_in_the_slab_but_for_H_ang": {"Ir": 0.18}, "shortest_distance_to_its_periodic_images_ang": 9.33}, "parts_of_the_energy_eV": {"straining_the_slab": 0.37, "straining_the_adsorbate": 0.04, "joining_the_two_in_those_shapes": -3.18}, "rVV10's_term_within_the_whole_eV": -0.2, "bader_charges_e": {"net_on_the_adsorbate's_atoms": -0.17, "at_its_closest_bonds_before_and_after": {"surface Ir": [-0.06, 0.15], "adsorbate N (which had bonds to 2 H)": [-0.67, -1.02], "surface Ir (which had 1 O among its neighbours)": [0.23, 0.4]}}, "dipole_of_the_free_adsorbate_debye": 1.77, "work_function_clean_and_covered_eV": [5.76, 5.2], "d_band_centre_of_the_clean_site_from_the_fermi_level_eV": {"Ir": -2.27}, "moments_muB": {"free_adsorbate": 1.0, "clean_slab": 0.0, "slab_with_the_adsorbate": 0.0, "of_which_on_the_adsorbate_by_hirshfeld": 0.0}, "vibrations": {"about": "Harmonic and unscaled. The slab is fixed. Modes against the surface are rough, and those under 100 cm⁻¹ aren't listed.", "free_per_cm": [3455, 3361, 1531], "adsorbed_per_cm": [3524, 3414, 1557, 853, 811, 787, 524, 354, 295], "change_of_zero_point_energy_on_adsorption_eV": 0.23}, "other_relaxed_structures": [{"binding": "Its N is bonded to 2 Ir of the surface.", "closest_bonds": ["adsorbate N (which had bonds to 2 H) to surface Ir (which had 1 O among its neighbours), 2.07 Å", "adsorbate N (which had bonds to 2 H) to surface Ir (which had 1 O among its neighbours), 2.07 Å"], "energy_from_the_same_zero_eV": -2.69}, {"binding": "Its N is bonded to 1 Ir of the surface.", "closest_bonds": ["adsorbate N (which had bonds to 2 H) to surface Ir, 1.92 Å"], "energy_from_the_same_zero_eV": -2.56}], "structure": {"about": "In Å, from the slab's nearest atom, with z along the outward normal.", "cell_ang": [[10.844, 0.0, 0.0], [-5.422, 9.391, 0.0], [0.0, 0.0, 25.0]], "adsorbate": ["N -0.81 -0.88 1.67", "H -0.17 -1.38 2.28", "H -1.50 -0.37 2.20"], "nearest_atoms_of_the_slab": ["Ir 0.00 0.00 0.00", "Ir -1.43 -2.26 0.19", "O 0.08 -3.21 1.20", "O -2.71 1.58 1.25", "Ir -2.82 0.01 -0.07", "Ir 1.46 -2.33 -0.01", "Ir -1.30 2.40 0.02", "Ir -4.06 -2.30 0.01", "Ir 2.71 -0.06 0.01", "Ir 0.02 -1.55 -2.23"]}}, "as_the_other_functionals_relaxed_it": {"rev-vdW-DF2": {"lattice_longer_by_percent": 0.6, "bond_from_its_N_to_Ir_ang": 2.06}, "vdW-DF2": {"lattice_longer_by_percent": 4.0, "bond_from_its_N_to_Ir_ang": 2.12}, "RPBE": {"lattice_longer_by_percent": 1.4, "bond_from_its_N_to_Ir_ang": 2.08}}, "orbital_levels_from_the_vacuum_eV": {"about": "An empty level within 1.2 eV of the vacuum is left out.", "r²SCAN+rVV10": {"free_adsorbate": {"highest_filled": -7.51, "lowest_empty": -3.56}}}, "runs_below": "They are those on the slab with its adsorbate, and any that ran out of memory. The references' had like inputs, and are left out with their warnings. The first steps were stopped after six on purpose, which the DFT code can call a failure.", "run_times": ["relaxations with a learned potential, and not DFT (71 atoms): 7 s on one shared H100.", "search for poses with the learned potential PET-MAD-S 1.6.0 and D3 (71 atoms): 446 s on 16 vCPUs (AMD EPYC).", "r²SCAN+rVV10 first steps from several poses in the DFT code, 3 runs (71 atoms): 755 to 1,721 s each on 8 vCPUs (Intel Xeon).", "r²SCAN+rVV10 forces at displaced structures, for vibrations, in the DFT code (71 atoms): 1,755 s on 8 vCPUs (Intel Xeon).", "r²SCAN+rVV10 single point (71 atoms): 2,124 s on 16 vCPUs (Intel Xeon).", "r²SCAN+rVV10 single point, 2 runs (71 atoms): 500 to 577 s each on 8 vCPUs (Intel Xeon).", "rev-vdW-DF2 relaxation (71 atoms): 190 s on 8 vCPUs (Intel Xeon).", "rev-vdW-DF2 single point (71 atoms): 184 s on 8 vCPUs (Intel Xeon).", "vdW-DF2 relaxation (71 atoms): 366 s on 8 vCPUs (Intel Xeon).", "vdW-DF2 single point (71 atoms): 242 s on 8 vCPUs (Intel Xeon).", "RPBE relaxation (71 atoms): 184 s on 8 vCPUs (Intel Xeon).", "RPBE single point (71 atoms): 234 s on 8 vCPUs (Intel Xeon)."]}